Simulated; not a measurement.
{"material": "Sr₀.₅Pb₀.₅HfO₃/BiYO₃ on La₀.₅Y₀.₅LuO₃(001)", "family": "junctions of perovskite oxides", "design": {"substrate": "La0.5Y0.5LuO3", "face": "001", "first": "Sr0.5Pb0.5HfO3", "second": "BiYO3"}, "junction": "Sr₀.₅Pb₀.₅HfO₃/BiYO₃ on La₀.₅Y₀.₅LuO₃(001)", "structure": "perovskite", "substrate": "La₀.₅Y₀.₅LuO₃", "face": "(001)", "method": {"program": "dft", "version": "0.2.0 for most permittivities and relaxations of superlattices", "settings": "PAW at 520 eV. Each layer is relaxed in r²SCAN as a strained bulk crystal. Its band edges are those of a dielectric-dependent hybrid, which is PBE0 with its share of exact exchange set once to the inverse of the layer's electronic permittivity in r²SCAN. r²SCAN adds the shifts from a finer k-mesh and from spin–orbit coupling. The potentials at the atoms of an r²SCAN superlattice line up the two layers, whose middles are held while the interfaces relax, and the barriers are the mean of its two interfaces'."}, "check_against_measurements": {"summary": "The barrier for holes was compared with five measured junctions (Schafranek et al., 2011; Treske et al., 2015; Baniecki et al., 2017; Kim et al., 2019; Hoffmann et al., 2026), which are too few for a verdict. Two of the five are photoemission values that their authors think 0.3 and 0.4 eV too small, and two more junctions were left out since laboratories disagree. Its mean error was 0.58 eV in a value, more than the measured values' mean size of 0.34 eV, and 0.43 eV in a change between two junctions, which beats predicting no change (0.73 eV) only through one of the five. Two barriers calculated as 1.1 eV were measured as 0.16 and 0.30 eV, and one calculated as −0.54 eV as 0.15 eV. HSE06, which hadn't been chosen beforehand, did better on the same five, with 0.37 eV in a value and 0.16 eV in a change. The barrier for electrons did worse than predicting no change, with a mean error of 1.2 eV on six junctions, whose values were derived from valence offsets and gaps, or from tunnelling fits that their authors call underestimates (Kim et al., 2017 and 2019; Cho et al., 2021). Alloys and the gaps are unchecked.", "properties": {"barrier for holes": {"bar": "missed, with too few cases, an error in a change of 0.43 eV, against a bar of 0.35 and 0.73 for predicting no change, and an error in a value of 0.58 eV, against a bar of 0.17", "least_change_taken_as_resolved": "0.75 eV"}}, "failed": {"barrier for electrons": "an error in a change of 0.83 eV, against a bar of 0.13 and 0.27 for predicting no change"}}, "warnings": "An alloy is one small ordered cell, the interfaces are undoped, and the atoms don't vibrate. Whether a layer could be grown, or would relax its strain, separate or take another structure, is untested. Each bulk layer keeps a centre of inversion, so a ferroelectric is calculated unpolarised. The superlattice's free planes can polarise. In five junctions with a titanate, barring their moves in the plane changed the r²SCAN line-up by up to 0.05 eV. Relaxed in the DFT code's r²SCAN, eleven alloys' lattice constants lay from 0.1% below to 0.8% above the interpolated ones, so an alloy's strains can be out by that much. Two B cations in equal amounts are in rock-salt order, whose gap may be far from a random alloy's. The layers share an AO plane at one interface and a BO₂ plane at the other, and the barriers are the mean of the two. Those planes leave no charge even where the cations' valences differ, so any electron gas is left out.", "definitions": "The barrier for electrons is the second layer's conduction edge less the first's, and that for holes is the first's valence edge less the second's. Of the four methods, the last is the result, and the only one that the check against measurements speaks of. The substrate only sets the lattice in the plane. Strain is positive under tension, against a lattice that in an alloy is interpolated linearly between calculated ones.", "barriers_from_the_first_layer_into_the_second_eV": {"r²SCAN": {"electrons": -0.488, "holes": -0.249}, "HSE06": {"electrons": -0.497, "holes": -0.27}, "dielectric-dependent hybrid": {"electrons": -0.53, "holes": -0.312}, "that hybrid with spin–orbit coupling": {"electrons": -0.455, "holes": -0.281}}, "calculated_alignment": "straddling (type I)", "layers": [{"material": "Sr₀.₅Pb₀.₅HfO₃", "is_an_ordered_model_of_an_alloy": true, "strains_along_the_cell_vectors_in_the_plane_percent": [0.64, 0.64], "principal_strains_in_the_plane_percent": [0.64, 0.64], "strain_along_the_growth_percent": -0.53, "mean_bonds_A": {"Hf–O": 2.09}, "mean_B_O_B_angles_degrees": {"in the plane": 159.6, "across the plane": 157.4}, "electronic_permittivity_r2scan": 4.85, "share_of_exact_exchange": 0.206, "orbitals_of_the_edges_r2scan": {"valence": {"O 2p": 0.774, "Pb 6s": 0.217}, "conduction": {"O 2s": 0.108, "O 2p": 0.119, "Hf 5s": 0.006, "Hf 6s": 0.013, "Hf 5d": 0.09, "Sr 5s": 0.089, "Pb 6p": 0.569}}, "gap_eV": {"r²SCAN": 3.882, "HSE06": 4.5, "dielectric-dependent hybrid": 4.875, "that hybrid with spin–orbit coupling": 4.333}, "structure_before_relaxing_A": {"symbols": ["O", "O", "O", "O", "O", "O", "O", "O", "O", "O", "O", "O", "Hf", "Hf", "Hf", "Hf", "Sr", "Pb", "Sr", "Pb"], "cell": [[5.834, 0.0, 0.0], [0.0, 5.834, 0.0], [0.0, 0.0, 8.166765]], "positions": [[1.31265, 1.60435, -0.204174], [4.22965, 1.31265, 0.204174], [1.60435, 4.52135, -0.204174], [4.52135, 4.22965, 0.204174], [0.291693, 0.0, 2.041691], [2.625307, 2.917, 2.041691], [1.31265, 1.60435, 4.287556], [4.22965, 1.31265, 3.879208], [1.60435, 4.52135, 4.287556], [4.52135, 4.22965, 3.879208], [-0.291693, 0.0, 6.125073], [3.208693, 2.917, 6.125073], [0.0, 0.0, 0.0], [2.917, 2.917, 0.0], [0.0, 0.0, 4.083382], [2.917, 2.917, 4.083382], [2.917, 0.0, 2.041691], [0.0, 2.917, 2.041691], [2.917, 0.0, 6.125073], [0.0, 2.917, 6.125073]]}, "structure_after_relaxing_A": {"symbols": ["O", "O", "O", "O", "O", "O", "O", "O", "O", "O", "O", "O", "Hf", "Hf", "Hf", "Hf", "Sr", "Pb", "Sr", "Pb"], "cell": [[5.834, 0.0, 0.0], [0.0, 5.834, 0.0], [0.0, 0.0, 8.154314]], "positions": [[1.333026, 1.585398, 7.822709], [4.207198, 1.291957, 0.277233], [1.626802, 4.542043, 7.877082], [4.500974, 4.248602, 0.331605], [0.411192, 0.056598, 2.038579], [2.521544, 2.968045, 2.038579], [1.333026, 1.585398, 4.408763], [4.207198, 1.291957, 3.799924], [1.626802, 4.542043, 4.35439], [4.500974, 4.248602, 3.745552], [5.422808, -0.056598, 6.115736], [3.312456, 2.865955, 6.115736], [0.0, 0.0, -0.0], [2.917, 2.917, -0.0], [0.0, 0.0, 4.077157], [2.917, 2.917, 4.077157], [2.941098, -0.119851, 2.038579], [-0.073618, 2.854217, 2.038579], [2.892902, 0.119851, 6.115736], [0.073618, 2.979783, 6.115736]]}}, {"material": "BiYO₃", "is_an_ordered_model_of_an_alloy": false, "strains_along_the_cell_vectors_in_the_plane_percent": [-2.29, -2.29], "principal_strains_in_the_plane_percent": [-2.29, -2.29], "strain_along_the_growth_percent": 1.94, "mean_bonds_A": {"Y–O": 2.266}, "mean_B_O_B_angles_degrees": {"in the plane": 134.4, "across the plane": 135.5}, "electronic_permittivity_r2scan": 5.25, "share_of_exact_exchange": 0.19, "orbitals_of_the_edges_r2scan": {"valence": {"O 2p": 0.775, "Bi 6s": 0.2, "Bi 6p": 0.019}, "conduction": {"O 2s": 0.14, "O 2p": 0.145, "Y 4s": 0.008, "Y 5s": 0.034, "Y 4d": 0.156, "Bi 6p": 0.517}}, "gap_eV": {"r²SCAN": 3.146, "HSE06": 3.734, "dielectric-dependent hybrid": 4.033, "that hybrid with spin–orbit coupling": 3.598}, "structure_before_relaxing_A": {"symbols": ["O", "O", "O", "O", "O", "O", "O", "O", "O", "O", "O", "O", "Y", "Y", "Y", "Y", "Bi", "Bi", "Bi", "Bi"], "cell": [[5.834, 0.0, 0.0], [0.0, 5.834, 0.0], [0.0, 0.0, 8.562422]], "positions": [[1.31265, 1.60435, -0.214067], [4.22965, 1.31265, 0.214067], [1.60435, 4.52135, -0.214067], [4.52135, 4.22965, 0.214067], [0.291691, 0.0, 2.140605], [2.625309, 2.917, 2.140605], [1.31265, 1.60435, 4.495278], [4.22965, 1.31265, 4.067143], [1.60435, 4.52135, 4.495278], [4.52135, 4.22965, 4.067143], [-0.291691, 0.0, 6.421816], [3.208691, 2.917, 6.421816], [0.0, 0.0, 0.0], [2.917, 2.917, 0.0], [0.0, 0.0, 4.281211], [2.917, 2.917, 4.281211], [2.917, 0.0, 2.140605], [0.0, 2.917, 2.140605], [2.917, 0.0, 6.421816], [0.0, 2.917, 6.421816]]}, "structure_after_relaxing_A": {"symbols": ["O", "O", "O", "O", "O", "O", "O", "O", "O", "O", "O", "O", "Y", "Y", "Y", "Y", "Bi", "Bi", "Bi", "Bi"], "cell": [[5.834, 0.0, 0.0], [0.0, 5.834, 0.0], [0.0, 0.0, 8.608036]], "positions": [[1.000749, 1.882022, 8.005827], [3.917749, 1.034978, 0.602209], [1.916251, 4.799022, 8.005827], [4.833251, 3.951978, 0.602209], [0.842649, 0.252812, 2.152009], [2.074351, 3.169812, 2.152009], [1.000749, 1.882022, 4.906227], [3.917749, 1.034978, 3.701809], [1.916251, 4.799022, 4.906227], [4.833251, 3.951978, 3.701809], [4.991351, -0.252812, 6.456027], [3.759649, 2.664188, 6.456027], [-0.0, 0.0, 0.0], [2.917, 2.917, 0.0], [0.0, -0.0, 4.304018], [2.917, 2.917, 4.304018], [2.985167, -0.204074, 2.152009], [-0.068167, 2.712926, 2.152009], [2.848833, 0.204074, 6.456027], [0.068167, 3.121074, 6.456027]]}}], "superlattice": {"thicknesses_A": {"BiYO₃": 23.7, "Sr₀.₅Pb₀.₅HfO₃": 26.5}, "atoms_held": [1, 3, 6, 8, 11, 14, 17, 20, 23, 26, 29, 31, 34, 36, 39, 42, 45, 48, 51, 53, 56, 59, 63, 66, 70, 73, 76, 79, 82, 85, 89, 92, 95, 98, 102, 105, 108, 111, 115, 118], "structure_before_relaxing_A": {"symbols": ["O", "O", "O", "O", "O", "O", "O", "O", "O", "O", "O", "O", "O", "O", "O", "O", "O", "O", "O", "O", "O", "O", "O", "O", "O", "O", "O", "O", "O", "O", "O", "O", "O", "Y", "Y", "Y", "Y", "Y", "Y", "Y", "Y", "Y", "Y", "Y", "Bi", "Bi", "Bi", "Bi", "Bi", "Bi", "Bi", "Bi", "Bi", "Bi", "Bi", "O", "O", "O", "O", "O", "O", "O", "O", "O", "O", "O", "O", "O", "O", "O", "O", "O", "O", "O", "O", "O", "O", "O", "O", "O", "O", "O", "O", "O", "O", "O", "O", "O", "O", "O", "O", "O", "O", "O", "Hf", "Hf", "Hf", "Hf", "Hf", "Hf", "Hf", "Hf", "Hf", "Hf", "Hf", "Hf", "Hf", "Sr", "Sr", "Sr", "Pb", "Pb", "Pb", "Sr", "Sr", "Sr", "Sr", "Pb", "Pb", "Pb"], "cell": [[5.834, 0.0, 0.0], [0.0, 5.834, 0.0], [0.0, 0.0, 50.17362]], "positions": [[1.000749, 1.882022, 49.57141], [1.000749, 1.882022, 8.005827], [1.000749, 1.882022, 16.613863], [3.917749, 1.034978, 9.210245], [3.917749, 1.034978, 17.818281], [1.916251, 4.799022, 49.57141], [1.916251, 4.799022, 8.005827], [1.916251, 4.799022, 16.613863], [4.833251, 3.951978, 9.210245], [4.833251, 3.951978, 17.818281], [0.842649, 0.252812, 2.152009], [0.842649, 0.252812, 10.760045], [0.842649, 0.252812, 19.368081], [2.074351, 3.169812, 2.152009], [2.074351, 3.169812, 10.760045], [2.074351, 3.169812, 19.368081], [1.000749, 1.882022, 4.906227], [1.000749, 1.882022, 13.514263], [1.000749, 1.882022, 22.122299], [3.917749, 1.034978, 3.701809], [3.917749, 1.034978, 12.309845], [3.917749, 1.034978, 20.917881], [1.916251, 4.799022, 4.906227], [1.916251, 4.799022, 13.514263], [1.916251, 4.799022, 22.122299], [4.833251, 3.951978, 3.701809], [4.833251, 3.951978, 12.309845], [4.833251, 3.951978, 20.917881], [4.991351, 5.581188, 6.456027], [4.991351, 5.581188, 15.064063], [3.759649, 2.664188, 6.456027], [3.759649, 2.664188, 15.064063], [3.759649, 2.664188, 23.672099], [0.0, 0.0, 0.0], [0.0, 0.0, 8.608036], [0.0, 0.0, 17.216072], [2.917, 2.917, 8.608036], [2.917, 2.917, 17.216072], [0.0, 0.0, 4.304018], [0.0, 0.0, 12.912054], [0.0, 0.0, 21.52009], [2.917, 2.917, 4.304018], [2.917, 2.917, 12.912054], [2.917, 2.917, 21.52009], [2.985167, 5.629926, 2.152009], [2.985167, 5.629926, 10.760045], [2.985167, 5.629926, 19.368081], [5.765833, 2.712926, 2.152009], [5.765833, 2.712926, 10.760045], [5.765833, 2.712926, 19.368081], [2.848833, 0.204074, 6.456027], [2.848833, 0.204074, 15.064063], [0.068167, 3.121074, 6.456027], [0.068167, 3.121074, 15.064063], [0.068167, 3.121074, 23.672099], [1.333026, 1.585398, 25.379072], [1.333026, 1.585398, 33.533386], [1.333026, 1.585398, 41.6877], [4.207198, 1.291957, 25.98791], [4.207198, 1.291957, 34.142224], [4.207198, 1.291957, 42.296538], [4.207198, 1.291957, 0.277233], [1.626802, 4.542043, 25.433445], [1.626802, 4.542043, 33.587759], [1.626802, 4.542043, 41.742073], [4.500974, 4.248602, 26.042282], [4.500974, 4.248602, 34.196596], [4.500974, 4.248602, 42.35091], [4.500974, 4.248602, 0.331605], [0.411192, 0.056598, 27.749256], [0.411192, 0.056598, 35.90357], [0.411192, 0.056598, 44.057884], [2.521544, 2.968045, 27.749256], [2.521544, 2.968045, 35.90357], [2.521544, 2.968045, 44.057884], [1.333026, 1.585398, 30.11944], [1.333026, 1.585398, 38.273754], [1.333026, 1.585398, 46.428068], [4.207198, 1.291957, 29.510601], [4.207198, 1.291957, 37.664915], [4.207198, 1.291957, 45.819229], [1.626802, 4.542043, 30.065067], [1.626802, 4.542043, 38.219381], [1.626802, 4.542043, 46.373695], [4.500974, 4.248602, 29.456229], [4.500974, 4.248602, 37.610543], [4.500974, 4.248602, 45.764857], [5.422808, 5.777402, 23.672099], [5.422808, 5.777402, 31.826413], [5.422808, 5.777402, 39.980727], [5.422808, 5.777402, 48.135041], [3.312456, 2.865955, 31.826413], [3.312456, 2.865955, 39.980727], [3.312456, 2.865955, 48.135041], [-0.0, -0.0, 25.710677], [-0.0, -0.0, 33.864991], [-0.0, -0.0, 42.019305], [2.917, 2.917, 25.710677], [2.917, 2.917, 33.864991], [2.917, 2.917, 42.019305], [2.917, 2.917, -0.0], [-0.0, -0.0, 29.787834], [-0.0, -0.0, 37.942148], [-0.0, -0.0, 46.096462], [2.917, 2.917, 29.787834], [2.917, 2.917, 37.942148], [2.917, 2.917, 46.096462], [2.941098, 5.714149, 27.749256], [2.941098, 5.714149, 35.90357], [2.941098, 5.714149, 44.057884], [5.760382, 2.854217, 27.749256], [5.760382, 2.854217, 35.90357], [5.760382, 2.854217, 44.057884], [2.892902, 0.119851, 23.672099], [2.892902, 0.119851, 31.826413], [2.892902, 0.119851, 39.980727], [2.892902, 0.119851, 48.135041], [0.073618, 2.979783, 31.826413], [0.073618, 2.979783, 39.980727], [0.073618, 2.979783, 48.135041]]}, "structure_after_relaxing_A": {"symbols": ["O", "O", "O", "O", "O", "O", "O", "O", "O", "O", "O", "O", "O", "O", "O", "O", "O", "O", "O", "O", "O", "O", "O", "O", "O", "O", "O", "O", "O", "O", "O", "O", "O", "Y", "Y", "Y", "Y", "Y", "Y", "Y", "Y", "Y", "Y", "Y", "Bi", "Bi", "Bi", "Bi", "Bi", "Bi", "Bi", "Bi", "Bi", "Bi", "Bi", "O", "O", "O", "O", "O", "O", "O", "O", "O", "O", "O", "O", "O", "O", "O", "O", "O", "O", "O", "O", "O", "O", "O", "O", "O", "O", "O", "O", "O", "O", "O", "O", "O", "O", "O", "O", "O", "O", "O", "Hf", "Hf", "Hf", "Hf", "Hf", "Hf", "Hf", "Hf", "Hf", "Hf", "Hf", "Hf", "Hf", "Sr", "Sr", "Sr", "Pb", "Pb", "Pb", "Sr", "Sr", "Sr", "Sr", "Pb", "Pb", "Pb"], "cell": [[5.834, 0.0, 0.0], [0.0, 5.834, 0.0], [0.0, 0.0, 50.17362]], "positions": [[1.165024, 1.832123, 49.919916], [1.000749, 1.882022, 8.005827], [1.01117, 1.876171, 16.605705], [3.917749, 1.034978, 9.210245], [3.931067, 1.051823, 17.856315], [1.987968, 4.735135, 49.958745], [1.916251, 4.799022, 8.005827], [1.923858, 4.805127, 16.62243], [4.833251, 3.951978, 9.210245], [4.848429, 3.944486, 17.823625], [0.813566, 0.239688, 2.210961], [0.842649, 0.252812, 10.760045], [0.836788, 0.243243, 19.366138], [2.168088, 3.11048, 2.12004], [2.074351, 3.169812, 10.760045], [2.052868, 3.184536, 19.351353], [1.029633, 1.860223, 4.898795], [1.000749, 1.882022, 13.514263], [1.063941, 1.784523, 22.165309], [4.005914, 1.069579, 3.615417], [3.917749, 1.034978, 12.309845], [3.756542, 0.907476, 21.072001], [1.951286, 4.788981, 4.89507], [1.916251, 4.799022, 13.514263], [1.549533, 4.518858, 22.260566], [4.865054, 3.920995, 3.692051], [4.833251, 3.951978, 12.309845], [4.789017, 3.928847, 20.941625], [4.986356, 5.570416, 6.467189], [4.991351, 5.581188, 15.064063], [3.776079, 2.648313, 6.455112], [3.759649, 2.664188, 15.064063], [3.482593, 2.777823, 23.705166], [0.054195, -0.093715, 0.069533], [0.0, 0.0, 8.608036], [0.001311, 0.005448, 17.22054], [2.917, 2.917, 8.608036], [2.917589, 2.916918, 17.214551], [-0.004058, -0.030032, 4.321998], [0.0, 0.0, 12.912054], [-0.036584, 0.031244, 21.532104], [2.952588, 2.901557, 4.28761], [2.917, 2.917, 12.912054], [2.877585, 2.903606, 21.54617], [2.963883, 5.639231, 2.064732], [2.985167, 5.629926, 10.760045], [2.966174, 5.620894, 19.365734], [5.766777, 2.646131, 2.131257], [5.765833, 2.712926, 10.760045], [5.762698, 2.736395, 19.388495], [2.844987, 0.196096, 6.455149], [2.848833, 0.204074, 15.064063], [0.082029, 3.10358, 6.436017], [0.068167, 3.121074, 15.064063], [0.219855, 3.274855, 23.619542], [1.305406, 1.582515, 25.346959], [1.333026, 1.585398, 33.533386], [1.343781, 1.591338, 41.690465], [4.148808, 1.260901, 26.044458], [4.207198, 1.291957, 34.142224], [4.248965, 1.352138, 42.316243], [3.944565, 1.150562, 0.541132], [1.528304, 4.458206, 25.326711], [1.626802, 4.542043, 33.587759], [1.611579, 4.550038, 41.746392], [4.444663, 4.275067, 26.099659], [4.500974, 4.248602, 34.196596], [4.451872, 4.315324, 42.338653], [4.671493, 3.926935, 0.589904], [0.404678, -0.148011, 27.737034], [0.411192, 0.056598, 35.90357], [0.409856, 0.172104, 44.052733], [2.523551, 3.00934, 27.748433], [2.521544, 2.968045, 35.90357], [2.52979, 2.961268, 44.066696], [1.36274, 1.540593, 30.093784], [1.333026, 1.585398, 38.273754], [1.38413, 1.573933, 46.391088], [4.19366, 1.270545, 29.543646], [4.207198, 1.291957, 37.664915], [4.293056, 1.417353, 45.759401], [1.586837, 4.498402, 30.093581], [1.626802, 4.542043, 38.219381], [1.618475, 4.562856, 46.353113], [4.487167, 4.252557, 29.482803], [4.500974, 4.248602, 37.610543], [4.40626, 4.374325, 45.825325], [5.249696, 5.59145, 23.725109], [5.425913, 5.71332, 31.826369], [5.422808, 5.777402, 39.980727], [5.411208, 6.079228, 48.096401], [3.31307, 2.880776, 31.829314], [3.312456, 2.865955, 39.980727], [3.278971, 2.776752, 48.199712], [-0.068917, 0.078684, 25.694809], [0.0, 0.0, 33.864991], [-0.004389, -0.011531, 42.00843], [2.955961, 2.918331, 25.689949], [2.917, 2.917, 33.864991], [2.916513, 2.942189, 42.024921], [2.8538, 2.920566, 0.065248], [-0.005826, 0.040417, 29.79201], [0.0, 0.0, 37.942148], [0.00542, -0.038605, 46.087199], [2.916949, 2.907734, 29.78455], [2.917, 2.917, 37.942148], [2.911641, 2.952806, 46.098781], [2.932251, 5.718334, 27.794293], [2.941098, 5.714149, 35.90357], [2.941925, 5.760836, 44.059381], [5.80421, 3.121024, 27.74807], [5.760382, 2.854217, 35.90357], [5.759564, 2.693945, 44.052361], [2.821088, 0.212231, 23.70818], [2.890896, 0.114871, 31.823854], [2.892902, 0.119851, 39.980727], [2.912508, 0.152441, 48.062951], [0.066483, 3.072469, 31.815515], [0.073618, 2.979783, 39.980727], [0.003691, 2.687387, 48.090726]]}}, "run_times": ["r²SCAN relaxation of a strained layer in the DFT code, 4 runs (20 atoms): 49 to 62 s each on 16 vCPUs (AMD EPYC).", "r²SCAN bands and permittivity of a strained layer in the DFT code, 2 runs (20 atoms): 69 to 146 s each on 16 vCPUs (AMD EPYC).", "r²SCAN, HSE06, dielectric-dependent hybrid and spin–orbit levels of a strained layer in the DFT code, 2 runs (20 atoms): 207 to 303 s each on 16 vCPUs (AMD EPYC).", "r²SCAN relaxation of the superlattice (120 atoms): 341 s on 16 vCPUs (AMD EPYC)."]}